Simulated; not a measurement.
{"material": "amorphous Fe₇₄B₁₅W₁₁", "nominal_atomic_percent": {"B": 15.0, "Fe": 74.0, "W": 11.0}, "how_its_cells_were_made": "The learned potential PET-OMat-S 1.0 cooled 4 melts of about 100 atoms (starting temperature 3400 to 4400 K) at 93 to 120 K/ps, with its pressure corrected to DFT's, to 45% of their starting temperature, and then to 300 K in a few ps. VASP, in r²SCAN at one k-point, with collinear spin from a ferromagnetic start, then relaxed each glass's atoms and volume at 0 K. So fast a quench leaves more disorder than a real glass has, and the composition may really crystallise or unmix.", "cell": "Number 2 of 4. One cell's values scatter about the glass's.", "atoms_in_the_cell": {"B": 16, "Fe": 76, "W": 11}, "structure": {"method": "A learned potential's quench, relaxed in r²SCAN by VASP.", "cubic_cell_side_angstrom": 10.522, "positions_angstrom": {"B": [[5.2, 3.22, 6.9], [1.77, 0.32, 5.81], [5.11, 9.53, 0.67], [2.51, 3.14, 4.25], [9.1, 6.25, 3.4], [2.21, 4.98, 1.57], [5.24, 10.19, 3.88], [6.9, 8.8, 9.39], [10.51, 6.48, 0.67], [5.48, 2.4, 5.32], [7.3, 5.54, 4.09], [5.25, 4.91, 0.4], [10.5, 5.21, 7.41], [7.84, 1.98, 2.76], [10.33, 8.46, 8.63], [3.87, 7.36, 7.57]], "Fe": [[0.73, 8.33, 0.12], [9.39, 8.35, 4.75], [3.36, 1.82, 5.82], [4.29, 6.26, 9.37], [7.11, 5.03, 9.98], [4.19, 4.02, 5.07], [4.31, 1.76, 3.52], [9.28, 3.76, 6.51], [1.89, 1.24, 7.82], [3.35, 8.27, 0.61], [0.42, 3.55, 4.11], [0.66, 6.69, 4.23], [8.59, 5.97, 1.18], [6.95, 6.81, 5.77], [7.37, 7.38, 3.08], [1.99, 2.97, 2.07], [6.36, 3.3, 3.4], [5.23, 0.32, 5.87], [3.3, 10.0, 4.53], [10.42, 0.3, 4.8], [2.08, 2.07, 9.96], [7.74, 2.42, 9.29], [1.58, 7.04, 2.03], [1.33, 4.74, 5.93], [2.3, 5.74, 8.02], [7.99, 1.15, 0.84], [8.53, 10.36, 3.25], [6.76, 1.12, 4.36], [2.02, 6.25, 10.39], [1.54, 8.66, 5.34], [3.16, 7.69, 3.6], [6.42, 7.03, 8.23], [0.87, 10.29, 9.29], [5.43, 3.24, 9.09], [4.88, 5.5, 6.87], [9.28, 4.19, 9.07], [4.07, 1.65, 0.82], [8.63, 6.11, 7.83], [4.41, 1.3, 8.1], [2.89, 6.54, 5.78], [5.15, 5.98, 4.07], [0.99, 2.34, 5.96], [6.47, 5.27, 2.06], [0.94, 3.59, 8.33], [0.06, 6.35, 9.12], [0.92, 9.32, 3.04], [3.97, 6.19, 1.64], [7.4, 9.19, 1.05], [0.36, 7.19, 6.8], [6.9, 1.79, 7.11], [1.9, 1.19, 3.75], [6.83, 4.07, 5.52], [2.51, 5.19, 3.62], [5.31, 8.44, 2.64], [3.32, 10.31, 9.83], [0.57, 4.21, 0.2], [9.13, 5.87, 5.46], [0.19, 9.77, 7.01], [8.72, 7.68, 10.03], [9.71, 7.83, 2.21], [6.09, 2.92, 0.92], [8.56, 8.3, 7.15], [3.25, 3.53, 7.67], [8.34, 10.49, 6.11], [0.11, 5.13, 2.35], [4.18, 3.94, 2.33], [6.09, 0.47, 2.08], [6.96, 9.13, 4.68], [4.78, 8.67, 9.04], [10.17, 1.88, 10.16], [8.69, 4.15, 3.48], [3.65, 10.1, 2.21], [2.05, 8.09, 8.56], [8.79, 2.13, 4.86], [6.97, 4.47, 7.74], [6.39, 9.59, 7.44]], "W": [[3.25, 9.73, 7.12], [4.79, 8.18, 5.64], [1.63, 0.46, 1.17], [9.7, 1.61, 7.62], [9.77, 10.05, 0.96], [8.63, 10.21, 9.02], [6.06, 7.22, 0.39], [3.28, 4.09, 10.3], [8.56, 3.51, 1.05], [6.09, 0.52, 9.84], [10.13, 1.81, 2.47]]}}, "density": {"method": "The volume that VASP's r²SCAN gave after the learned potential's quench.", "known_error": "Against 31 measured amorphous metals it was 3% high on average, and its root-mean-square error in a change was 9%.", "g_per_cm3": 9.18}}